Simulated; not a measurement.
{"step": "SiH2Cl2* → SiHCl2* + H*", "covered_by": "PF3*, 2 in the cell, or 1.7 a nm²", "face": "NiSi₂(111)", "about": "Part of a network of reactions for the thermal atomic layer deposition of NiSi2 on itself. The slab was cut from the crystal at rev-vdW-DF2's lattice (a = 5.437 Å), and is 10.9 Å thick, with its lowest 50% of atoms held and Si outermost. In rev-vdW-DF2 it had the lowest surface energy of 18 endings of 9 low-index faces that aren't polar, each in its smallest cell, at chemical potentials midway between those of the film's equilibria with its two neighbouring solids. In rev-vdW-DF2's tests of this slab with Cl, CO and an adatom, a finer k-mesh than the energies' moved an energy of adsorption by up to 0.02 eV (2.5%), a wider cell (where the site was the same) by 0.009 eV (1.1%), and more held layers by 0.01 eV (1.2%), where the percentages are of those energies' mean size.", "method": "Plane-wave PAW DFT in our DFT code. rev-vdW-DF2 made the structures and vibrations, from starts that learned potentials proposed, and r²SCAN+rVV10, optB88-vdW and RPBE are single points on those structures. optB88-vdW is close kin to rev-vdW-DF2, so their agreement shows little. RPBE has no dispersion, so it binds large fragments too weakly, to the slab and to each other. A star marks what is adsorbed. Energies are electronic, with no zero-point energy unless they say so. PET-MAD ran with D3 dispersion. The slab is Ni36Si72, with its lowest 54 atoms held, in a cell of 1.15 nm² by 30 Å, with a dipole correction. Its k-mesh is 2×2 shifted for structures and 3×3 shifted for energies, which are extrapolated from a Gaussian smearing of 0.2 eV. Each energy had a search for lower electronic states. rev-vdW-DF2's also tested for a magnet, and the other methods have spin only where it found one. In a bond or a structure the slab's atoms are marked (s) and the layer's (l), and z is from the slab's highest atom under the layer alone. Atoms count as bonded within 1.22 times the sum of their covalent radii plus 0.1 Å, and hollows of different stacking aren't told apart. Wavenumbers are with the slab held still, so by the reduced mass the stretch of a bond to one of its atoms is too low, by up to about half where that atom is much the lighter. The layer is held still too, so the stretch of a heavy atom's bond to one of its light atoms can be several times too low. The layer's copies are spectators, and whatever the equation names is added to them. Every structure has that same count, which stay whole on the slab but are arranged anew, and its energy is taken against the layer alone, as its own search arranged it, which needn't be the lowest way. What is added can squeeze the spectators into the rest of a small cell, which can cost more than on a wide face at this coverage. Only a metal atom that is added, bare or in a complex, may bond to spectators, and not if one of its ligands is their like. Any other bond to one counts as another species, and so as another step. Whether such a layer would form, or last at a process's temperature, isn't tested here. Each reactant and product is at its lowest found, in a cell of its own with the whole layer. But SiH2Cl2* was sought by landing the free molecule, so a lower form may lie behind a barrier. A path may pass through such a form, and the values still count from the given one.", "the_layer_alone_in_rev-vdW-DF2": {"copies_by_their_bonds": {"P to 1 Si": 2}}, "search": "The learned potential PET-MAD began 18 scans and 40 guesses with the bonds half made, tried tops in 80 further arrangements of the spectators, and refined the lowest. DFT tried 3 of its lowest paths, and a lower one may exist. Moves between sites, of the spectators too, are taken to be faster than the step.", "known_errors": ["Against 15 barriers of small molecules on Ru, Rh, Ir and NiAl, derived from measurements (three are those of functionals that match molecular beams, one of them RPBE), the mean absolute error was 0.41 eV (46% of the mean size) in rev-vdW-DF2, 0.50 (55%) in r²SCAN+rVV10, 0.35 (39%) in optB88-vdW and 0.16 (18%) in RPBE. On average rev-vdW-DF2 put the 7 from the gas 0.56 eV (77%) too low, the 5 splittings on the surface 0.29 eV (31%) too low and the 3 recombinations 0.28 eV (22%) too high. In rev-vdW-DF2, 29 differences between them of over 0.2 eV (0.87 on average) were 58% off, and 86% had the right sign. So rev-vdW-DF2 missed our pass mark (0.2 eV and 25%, with differences under 50% off and 85% right in sign). RPBE met it. Trends between faces are barely tested. No measured case had a halogen, a precursor or a large ligand, or was on Mo or a silicide.", "That check is of clean faces. Among spectators only two values were checked, water's binding among O on Ru and CO's barrier to burning among O on Rh (with 0.44 of a layer, against the measured 0.5), and the mean absolute error was 0.18 eV (20% of the mean size) in rev-vdW-DF2, 0.33 (37%) in r²SCAN+rVV10, 0.18 (21%) in optB88-vdW and 0.27 (30%) in RPBE. These are too few for a pass.", "A lower arrangement may exist. A fragment that is no step's reactant has seldom had such a start.", "Of 161 random states and tops on covered faces, a search twice as long from another seed found one lower by over 0.1 eV for 29 (18%), by 1.12 eV at most, and only a higher one for 25. It found one for 1 of the 2 that had none.", "In 14 random cases with no spin in the narrower cells, VASP's r²SCAN+rVV10 gave the saddles' heights over their two ends within 0.008 eV of this program's on average (1.0% of their mean size), and 0.04 eV at worst."], "outcome": "The top is a saddle that was converged on DFT's forces, with a negative curvature along its mode. DFT relaxations from its two sides gave the structures before and after it. Those could stop at 0.05 eV/Å, so either may be a shelf and no true minimum.", "top_above_the_reactants_eV": {"covered": {"rev-vdW-DF2": 0.47, "r²SCAN+rVV10": 0.54, "optB88-vdW": 0.51, "RPBE": 0.6, "range": "0.13 eV, 25% of their mean size (0.07 eV without RPBE)"}, "clean": {"rev-vdW-DF2": 0.5, "r²SCAN+rVV10": 0.56, "optB88-vdW": 0.54, "RPBE": 0.59}}, "top_above_the_free_molecule_eV": {"covered": {"rev-vdW-DF2": 0.07, "r²SCAN+rVV10": 0.16, "optB88-vdW": -0.02, "RPBE": 0.82, "range": "0.84 eV, 314% of their mean size (0.18 eV without RPBE)", "signs": "too near zero to tell"}, "clean": {"rev-vdW-DF2": 0.14, "r²SCAN+rVV10": 0.19, "optB88-vdW": 0.1, "RPBE": 0.78}}, "top_above_the_products_eV": {"covered": {"rev-vdW-DF2": 1.36, "r²SCAN+rVV10": 1.64, "optB88-vdW": 1.38, "RPBE": 1.39, "range": "0.28 eV, 19% of their mean size (0.28 eV without RPBE)"}, "clean": {"rev-vdW-DF2": 1.26, "r²SCAN+rVV10": 1.51, "optB88-vdW": 1.29, "RPBE": 1.22}}, "reaction_energy_eV": {"covered": {"rev-vdW-DF2": -0.89, "r²SCAN+rVV10": -1.1, "optB88-vdW": -0.87, "RPBE": -0.79, "range": "0.31 eV, 34% of their mean size (0.23 eV without RPBE)", "signs": "agree"}, "clean": {"rev-vdW-DF2": -0.76, "r²SCAN+rVV10": -0.96, "optB88-vdW": -0.75, "RPBE": -0.63}}, "rise_of_the_top_from_the_clean_face_eV": {"rev-vdW-DF2": -0.07, "r²SCAN+rVV10": -0.03, "optB88-vdW": -0.12, "RPBE": 0.04, "range": "0.16 eV, of values near zero (0.09 eV without RPBE)", "signs": "differ, but only by RPBE's"}, "rates": {"about": "By transition-state theory, at kT/h over the highest in free energy of the top and the two sides, with no tunnelling, diffusion or count of equivalent paths. Where two fragments meet, a constant is per site, and is to be multiplied by both coverages. The adsorbate's atoms vibrate harmonically on a rigid slab, with imaginary modes and those under 50 cm⁻¹ raised to that, which understates the entropy of what is loosely bound. They leave out the layer's own vibrations and the entropy of its arrangements.", "°C": [200, 300, 400], "forward": {"rev-vdW-DF2_zero_point_change_to_the_top_eV": -0.09, "rev-vdW-DF2_prefactor_over_the_top_at_300_°C_per_s": "1.2e+12", "log10_rate_constant_per_s": {"rev-vdW-DF2": [7.9, 8.7, 9.2], "r²SCAN+rVV10": [7.3, 8.1, 8.7], "optB88-vdW": [7.6, 8.4, 8.9], "RPBE": [6.6, 7.6, 8.3], "range": [1.3, 1.1, 0.9], "range_without_RPBE": [0.6, 0.6, 0.5]}}, "backward": {"rev-vdW-DF2_zero_point_change_to_the_top_eV": -0.06, "rev-vdW-DF2_prefactor_over_the_top_at_300_°C_per_s": "8.8e+12", "log10_rate_constant_per_s": {"rev-vdW-DF2": [-1.0, 1.5, 3.2], "r²SCAN+rVV10": [-3.9, -1.0, 1.1], "optB88-vdW": [-1.2, 1.3, 3.1], "RPBE": [-1.3, 1.2, 3.0], "range": [2.9, 2.5, 2.1], "range_without_RPBE": [2.9, 2.5, 2.1]}}, "from_the_gas": {"about": "Of an ideal gas that is trapped at every collision, and then either leaves or takes this step, on 15 sites a nm². It assumes a free way to where the path begins, which may be a ready hole in the layer, so the real chance may be orders of magnitude lower.", "collisions_per_site_and_s_at_10_Pa": [8000.0, 7300.0, 6700.0], "log10_chance_per_collision_if_the_way_in_is_free": {"rev-vdW-DF2": [-4.1, -3.9, -3.7], "r²SCAN+rVV10": [-5.1, -4.7, -4.4], "optB88-vdW": [-3.1, -3.1, -3.0], "RPBE": [-12.1, -10.5, -9.3], "range": [9.0, 7.4, 6.3], "range_without_RPBE": [2.0, 1.6, 1.4]}}}, "in_rev-vdW-DF2": {"apart": {"SiH2Cl2*": "it lies clear of the slab", "SiHCl2*": "Si to 1 Si", "H*": "H to 1 Si"}, "along_the_path": {"before": {"eV_against_the_top_on_the_structures_mesh": -0.52, "parting_Si2–H3_Å": 1.49, "bonded": "it lies clear of the slab"}, "top": {"eV_against_the_top_on_the_structures_mesh": 0.0, "parting_Si2–H3_Å": 1.61, "bonded": "Si to 1 Si"}, "after": {"eV_against_the_top_on_the_structures_mesh": -1.33, "parting_Si2–H3_Å": 3.85, "bonded": "Si to 1 Si; H to 1 Si"}}, "at_the_top": {"bonds_to_the_slab_Å": {"Si2–Si(s)": [2.68]}, "own_bonds_Å": {"Cl1–Si2": 2.13, "Si2–H3": 1.61, "Si2–H4": 1.5, "Si2–Cl5": 2.1}, "bader_charge_e": -0.31, "bader_charges_e": {"Cl1": -0.74, "Si2": 2.32, "H3": -0.52, "H4": -0.63, "Cl5": -0.74}, "work_function_eV": {"the_layer_alone": 4.33, "with_it": 4.87}, "wavenumbers_cm-1": "250i 33 35 42 88 109 156 352 461 502 601 784 905 1322 2097", "to_the_nearest_spectators_Å": ["Cl5–F(l) 3.76", "Cl5–F(l) 4.26"], "structure_Å": "Cl1 0.00 0.00 2.96; Si2 1.77 1.10 2.51; H3 2.25 2.25 1.49; H4 1.71 2.00 3.71; Cl5 3.46 -0.07 2.94; Si(s) 1.51 0.11 0.04; F(l) 6.03 2.67 3.04; F(l) 7.38 -1.73 2.94"}}, "notes": ["In RPBE the reactant lies above the free molecule at this structure, so barriers and rates from that state mean little there."], "doubts": ["Some of these results are doubtful; see the notes after them."], "notes_on_the_results": {"doubts": ["In rev-vdW-DF2 1 of 5 starts of SiH2Cl2* didn't stay as they were. The lowest of those bonded to a spectator, or changed or pushed off one, 0.17 eV below the given state, which may be short-lived.", "In rev-vdW-DF2 2 of 5 starts of SiHCl2* didn't stay as they were. The lowest of those bonded to a spectator, or changed or pushed off one, 0.29 eV below the given state, which may be short-lived.", "In rev-vdW-DF2 2 of 5 starts of H* didn't stay as they were. The lowest of those bonded to a spectator, or changed or pushed off one, 0.22 eV below the given state, which may be short-lived."]}, "run_times": ["a search for a fragment's layers with the learned potential PET-MAD (144 atoms): 3,262 s on 16 vCPUs (AMD EPYC).", "anneals by molecular dynamics, and relaxations with a learned potential, and not DFT (116 atoms): 118 s on one shared H100.", "relaxations with a learned potential, and not DFT (116 atoms): 2 s on one shared H100.", "rev-vdW-DF2 relaxation of a slab in our DFT code, 4 runs (116 atoms): 98 to 170 s each on 16 vCPUs (AMD EPYC).", "rev-vdW-DF2 single point on a slab in our DFT code, with a search for lower electronic states, 4 runs (116 to 121 atoms): 29 to 584 s each on 16 vCPUs (AMD EPYC, Intel Xeon).", "a search for a fragment's poses with the learned potential PET-MAD (113 atoms): 754 s on 16 vCPUs (AMD EPYC).", "a search for a step's saddles with the learned potential PET-MAD, 2 runs (113 to 121 atoms): 2,100 to 3,093 s each on 16 vCPUs (AMD EPYC).", "a search for a fragment's poses among spectators with the learned potential PET-MAD (121 atoms): 851 s on 16 vCPUs (Intel Xeon).", "rev-vdW-DF2 search for a saddle and its ends in our DFT code, with the learned potential PET-MAD choosing the steps (121 atoms): 2,016 s on 16 vCPUs (Intel Xeon).", "r²SCAN+rVV10 single point on a slab in our DFT code, with a search for lower electronic states, 2 runs (116 to 121 atoms): 179 to 944 s each on 16 vCPUs (AMD EPYC, Intel Xeon).", "optB88-vdW single point on a slab in our DFT code, with a search for lower electronic states, 2 runs (116 to 121 atoms): 109 to 118 s each on 16 vCPUs (Intel Xeon).", "RPBE single point on a slab in our DFT code, with a search for lower electronic states, 2 runs (116 to 121 atoms): 44 to 116 s each on 16 vCPUs (AMD EPYC, Intel Xeon).", "rev-vdW-DF2 force constants of an adsorbate by finite differences in our DFT code (121 atoms): 847 s on 16 vCPUs (Intel Xeon)."]}